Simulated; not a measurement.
{"formula": "Fe6AlSn", "space_group": "P4/mmm", "property": "Mössbauer parameters", "of": {"nucleus": "119Sn"}, "method": {"name": "r²SCAN", "program": "dft", "known_error": "In our tests its isomer shifts missed 27 measured ones by 0.12 mm/s on average, and its splittings were typically a quarter off, and too large for tin(II)."}, "notes": ["The parameters are for atoms at rest. Velocities are for the γ ray of 23.87 keV. The splitting has the sign of eQVzz, for the excited level's tabulated quadrupole moment Q of −132 mb (Stone, IAEA, INDC(NDS)-0833, 2021).", "The hyperfine field rests on the calculated magnetic order, leaves out its orbital and dipolar parts, and isn't given as a value. At Sb in Pd₂MnSb it was 15% too large (Phys. Rev. C 13, OSTI 7362589).", "The isomer shift is against CaSnO₃ or SnO₂, from the density at the nucleus by a straight line that is fitted to the measured shifts of 27 sites. How well it ranks similar crystals hasn't been tested.", "Spin–orbit coupling is left out, which can move the gradients at and beside Sn. In our tests it moved some heavy elements' by next to nothing, and Bi's in Bi₂Se₃ by over half.", "The gradients are those of the magnetic state, whose order, uneven filling of the orbitals or slight distortion can give a site a gradient or an asymmetry that the structure's symmetry forbids.", "The remaining notes are on the crystal's structure and ground state.", "r²SCAN puts the magnetic metals Cr, Fe and Co too low in energy beside many of their compounds, so one that has been made can seem unstable, most of all where that element is among its competing phases. r²SCAN puts grey tin, the reference for Sn, about 0.1 eV per atom too far below white tin, the metal (against the real difference in Mehl et al., arXiv:2010.07168). So a metal's formation energy can be about 0.1 eV too high for each Sn atom, as our fit to measured intermetallics also finds, with a wide scatter. That changes its energy above the hull only where elemental Sn is a competing phase.", "r²SCAN can give a metal moments that are too large, or that the real one lacks, and can choose the wrong order."], "caution": "The crystal's structure or ground state is in some doubt; see the notes after the results.", "structure": {"cell": {"a": 3.92, "c": 6.76}, "sites": [["Fe", "1a", 0, 0, 0], ["Fe", "1d", 0.5, 0.5, 0.5], ["Fe", "4i", 0, 0.5, 0.2638], ["Al", "1b", 0, 0, 0.5], ["Sn", "1c", 0.5, 0.5, 0]], "relaxed_in": "r²SCAN", "starting_structure": "a calculated one from the Open Quantum Materials Database"}, "values": {"sites": {"Sn": {"isomer_shift_mm_per_s": 1.36, "quadrupole_splitting_mm_per_s": -0.13, "Vzz_1e21_V_per_m2": 1.6, "asymmetry": 0, "Vzz_axis": "along c", "contact_hyperfine_field_T": null}}}, "ground_state": {"method": "r²SCAN", "program": "dft", "energy_above_hull_meV_per_atom": 86, "magnetic_order": "ferromagnetic"}, "notes_on_the_results": {"notes": ["At Sn, a coarser mesh of k-points changes the quadrupole splitting by 0.01 mm/s.", "At Sn the calculation gives a contact hyperfine field of −1.1 T, counted as positive along the crystal's net spin moment.", "By Löwdin's projections, Sn's valence shell holds 1.43 s and 3.42 p electrons, of which the p orbital along the axis of Vzz holds 1.13 electrons, and the two across it 1.14 each on average. These counts move charge from anions to cations, so they compare only between sites with like neighbours, and to about 0.03 electron. In our tests an imbalance of under 0.2 electron followed the gradient poorly. In a few test crystals an s electron was worth about +3.6 mm/s of shift, and a p electron −0.4.", "The remaining notes are on the crystal's structure and ground state.", "The crystal's relaxation moved far from the starting structure."]}, "run_times": {"this_property": ["r²SCAN single point with electric field gradients, 2 runs (8 atoms, spin-polarised): 42 s (1,728 k-points) and 76 s (3,872 k-points) on 16 vCPUs (AMD EPYC).", "r²SCAN single point (8 atoms, 810 k-points, spin-polarised): 60 s on 4 vCPUs (AMD EPYC).", "Together these used 35 vCPU-minutes."]}}